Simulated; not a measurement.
{"reaction": "[VO₂(OH)₂]⁻ + H₂O₂ ⇌ [VO(O₂)(OH)₂]⁻ + H₂O", "what": "Exchange of hydroxide, oxide or water for H₂O₂, to give V(V) with 1 × peroxide, at a net charge of −1", "ligand": {"name": "peroxide", "as_a_neutral_molecule": "H₂O₂", "SMILES_without_its_movable_protons,_and_with_its_donors_numbered": "[O-:1][O-:2]"}, "about": "An equilibrium in water at 25 °C and infinite dilution, of the sort that decides what wet etches, cleans and polishes dissolve and keep in solution. A complex here has one central atom, and is given in its lowest form found, with whatever number of bound waters that has. Ions and ligands are crossed to fill series, so many of these species would really precipitate, polymerise or react further, or form too slowly to be seen, and none of that is considered.", "series": ["Exchange of hydroxide, oxide or water for H₂O₂, to give M(V) with 1 × peroxide, at a net charge of −1", "Exchange of hydroxide, oxide or water for L, with a charge of 0, to give V(V) with 1 × L, at a net charge of −1", "Exchange of hydroxide, oxide or water for H₂O₂, to give V(V) with n × peroxide, at a net charge of −1", "Exchange of hydroxide, oxide or water for H₂O₂, to give V(V) with 1 × peroxide, at a net charge of q"], "method": {"solvent": "There are two models of the water, both inside a continuum. The fuller one gives each solute 12 explicit outer waters, beyond any that are bound to its centre. The other has no outer waters. The continuum has no hydrogen bonds, and hydrates small or highly charged ions too weakly, so without outer waters a reaction that neutralises charge is often too favourable by many powers of ten.", "structures": "The learned potential OrbMol-v2, with a cheap continuum and corrections from DFT, searched the number of bound waters, the donors, the protons' places, the shape and the conformation. The lowest forms were then relaxed in B3LYP-D4 by PySCF, in C-PCM water with SMD's radii, with def2-SVP on H to F, def2-TZVP on heavier atoms (less the main groups' f functions), and diffuse functions on N, chalcogens and halogens. They were ranked by their free energy in ωB97M-V, the main method, less 8 kJ/mol for each bound water, which is our estimate of its gain from outer waters. The lowest was given outer waters, as were any close second and any likely form with one or two more bound waters, which may last only among outer ones. The lowest of those was then taken, by that method and the potential's vibrations, or by DFT's own where those were in doubt. It's used in every method. The model with no outer waters uses the form from which that cluster was begun, which needn't be its own lowest. Except under its clusters, a species is described below as it is with no outer waters.", "outer_waters": "The learned potential searched about 250 arrangements of the outer waters on that form, and B3LYP-D4 relaxed the whole of the likeliest cluster in which the solute keeps its protons and ligands. Its vibrations are from one-sided differences of DFT's forces, less the potential's estimate of their anharmonic error. A solute X has the chemical potential of X(H₂O)₁₂, less that of (H₂O)₁₂ at a twelfth of the liquid's concentration. One minimum so stands for the liquid's many arrangements. Bound waters may come off as it relaxes, which leaves more than 12 outer ones, and those further ones are subtracted at water's own chemical potential. The solute's conformation isn't searched again among the waters, so it may keep an inner hydrogen bond that they would really open. A free ligand, or an ion with only water's ligands, usually has the mean of two or three independent searches. Any CCSD(T) value with outer waters is ωB97M-V's, plus what CCSD(T) changes in the reaction without them, in which each proton is for this counted as H₃O⁺ less H₂O. There is none if a species has another form among the waters.", "free_energies": "All methods share the terms for nuclear motion: a rigid rotor with B3LYP-D4's unscaled harmonic vibrations, from differences of its forces, with Grimme's free-rotor entropy for modes under about 100 cm⁻¹. Small imaginary wavenumbers, which waters' nearly free turns often give, count as real. The terms include the spin's multiplicity and the symmetry number, which for a complex and its clusters is that of its donors on the nearest ideal polyhedron, halved if it's chiral and its ligand isn't. A linear complex has the whole molecule's, if that is larger. Other forms, conformers and orbital degeneracy aren't counted. Solutes are at 1 mol/L, and water is the pure liquid.", "stand_ins": "So it searched again, with a closed-shell element standing in for the centre, for the forms and outer waters of [VO₂(OH)₂]⁻, and for the forms and outer waters of [VO(O₂)(OH)₂]⁻. DFT relaxed both results with the real element, and the second was taken if it was clearly lower or a new form.", "energies": "Final energies are single points by PySCF, in the def2-TZVPD basis with density fitting, in SMD's continuum of water at 25 °C, with SMD18's radii for Br and I and at least 2 Å for each metal. Elements past Kr have def2's scalar-relativistic core potentials, and there is no other relativity, no spin–orbit coupling and no counterpoise correction. The second continuum is C-PCM, with 1.2 times the van der Waals radii (1.32 Å for H, and at least 2.4 Å for metals) and no surface tensions. The values in a vacuum are on the same structures. There most ions with two or more negative charges don't bind their last electrons, which only the basis holds in. CCSD(T) is a composite estimate of its basis limit in a vacuum, with ωB97M-V's solvation energy added: Hartree–Fock in quadruple zeta, MP2's correlation extrapolated from triple and quadruple zeta (both by PySCF), and Psi4's DLPNO-CCSD(T) less its local MP2 in triple zeta, with its normal cut-offs, but for a tight one on pairs and looser ones on triples. The bases are jun-cc-pV(n+d)Z for H, B to F and Al to Cl, cc-pwCVnZ for the d block, and aug-cc-pwCVnZ less its highest diffuse shell for the heavier p block, with core potentials from Cu on. The d block's outer cores and the heavier p block's d shells are correlated, and other cores are frozen. On 14 small reactions of ours, the local approximation was 0.014 eV (0.6% of their mean size) from canonical CCSD(T) on average, and at most 0.04 eV (3%), and bound every complex a little too weakly. The local approximation can err more for a metal's oxo ions than for other species. On seven such reactions it was within 0.04 eV of canonical CCSD(T) for four, and off by 1.0, 2.2 and 2.3 powers of ten for the rest, the last being for HMnO₄'s pKa with no outer waters, which it puts at −2.0 against the canonical −4.3 (about 50% off).", "water": "With outer waters, a water molecule's chemical potential is the step from (H₂O)₁₂ to (H₂O)₁₃, by the means of about 16 searches of each. Without them, it's that of one molecule in the continuum, at 55.34 mol/L.", "properties": "Charges, spins and Wiberg's bond orders are of ωB97M-V's orbitals in SMD, in intrinsic atomic orbitals that are built on the free atoms' Hartree–Fock orbitals. The frontier levels are that calculation's too, where the lowest empty one is often a diffuse state, and the dipole is about the centre of mass.", "tests": "Of 464 species that were searched again with twice the starts, 13 came out over 14 kJ/mol lower with outer waters, which is 2.5 powers of ten in a constant, and 13 as much higher. The largest fall was 25 kJ/mol. Of 925 searches of outer waters on ions that had several, 1 ended over 25 kJ/mol above their middle one, or the lower of two. Such a stray is left out, but wouldn't be noticed in a complex with a ligand, which nearly always has only one. In 189 reactions with no outer waters, ωB97M-V/def2-QZVPPD was 2.9 kJ/mol from the main method on average (4.2% of their free energies' mean size). In 189 reactions with no outer waters, ωB97M-V by Psi4 was 0.9 kJ/mol from the main method on average (1.3% of their free energies' mean size).", "runs": "The runs below include those on rival forms, whose warnings needn't apply to the forms that are used."}, "doubts": ["Some of these results are doubtful; see the notes after them."], "results": [{"model": "with 12 outer waters", "equation": "[VO₂(OH)₂]⁻ + H₂O₂ ⇌ [VO(O₂)(OH)₂]⁻ + H₂O", "known_error": "We found too few measured constants of this sort to check it. As a rough guide, this is the check of our binding constants. Against 553 binding constants that were measured, or follow from measured constants, ωB97M-V's values with 12 outer waters were 2.5 powers of ten off on average (50% of their mean size), with a mean error of +1.8.", "scatter": "Independent searches of one solute's outer waters scatter by about 6 kJ/mol, which here is a standard deviation of about 1.3 in the value.", "log₁₀ K of exchange": {"ωB97M-V": 4.1, "PBE0-D3(BJ)": 4.8, "r²SCAN-D4": 5.2, "CCSD(T)": 3.8}, "agreement": "The 4 methods agree in sign, and span 1.4, or 34% of ωB97M-V's value. They share the structures and the model of the water, whose errors aren't in that spread."}, {"model": "with no outer waters", "equation": "[VO₂(OH)₂]⁻ + H₂O₂ ⇌ [VO(O₂)(OH)₂]⁻ + H₂O", "known_error": "We found too few measured constants of this sort to check it. As a rough guide, this is the check of our binding constants. Against 553 binding constants that were measured, or follow from measured constants, ωB97M-V's values with no outer waters were 9.3 powers of ten off on average (185% of their mean size), with a mean error of +9.3.", "log₁₀ K of exchange": {"ωB97M-V": 4.3, "PBE0-D3(BJ)": 4.7, "r²SCAN-D4": 6.9, "LC-ωPBE-D3(BJ)": 4.2, "CCSD(T)": 4.0}, "agreement": "The 5 methods agree in sign, and span 2.9, or 67% of ωB97M-V's value. They share the structures and the model of the water, whose errors aren't in that spread.", "in_another_continuum": {"ωB97M-V in C-PCM": 5.2}}], "free_energy's_parts_kJ_per_mol": {"ωB97M-V energy in a vacuum": -54.8, "ωB97M-V SMD solvation": 21.1, "B3LYP-D4 nuclear motion, with spin and symmetry": 8.8, "total with no outer waters": -24.8, "ωB97M-V change to the model with outer waters": 1.5, "total with 12 outer waters": -23.3}, "species": [{"species": "[VO₂(OH)₂]⁻", "spin": "singlet", "coordination_number": 4, "shape": "tetrahedral", "bonds_to_the_centre": [{"donor": "O", "B3LYP-D4_lengths_Å": [1.628, 1.633], "ωB97M-V_bond_orders": [1.69, 1.68]}, {"donor": "OH", "B3LYP-D4_lengths_Å": [1.829, 1.829], "ωB97M-V_bond_orders": [0.76, 0.76]}], "ωB97M-V_charges_e": {"V": 1.43, "OH, on average": -0.47, "O, on average": -0.75}, "most_positive_proton": {"on": "O", "ωB97M-V_charge_e": 0.404, "B3LYP-D4_bond_length_Å": 0.971}, "ωB97M-V_levels_eV": {"highest filled": -10.254, "lowest empty": 0.835}, "ωB97M-V_dipole_D": 5.62, "ωB97M-V_SMD_solvation_energy_kJ_per_mol": -290.9, "CCSD_T1_diagnostic": 0.0321, "B3LYP-D4_zero_point_energy_kJ_per_mol": 84.0, "symmetry_number": 2, "searched": {"relaxations by the learned potential": 528, "constitutions ranked by DFT": 24, "forms that DFT began to relax": 11}, "its_clusters_with_outer_waters": [{"hydrogen_bonds_given_to_the_outer_waters": 2, "hydrogen_bonds_taken_from_them": 6, "ωB97M-V_charge_on_them_e": -0.19, "B3LYP-D4_bonds_to_the_centre_Å": {"O": [1.629, 1.656], "OH": [1.798, 1.811]}, "ωB97M-V_chemical_potential_less_that_with_no_outer_waters_kJ_per_mol": 3.6}, {"hydrogen_bonds_given_to_the_outer_waters": 2, "hydrogen_bonds_taken_from_them": 6, "ωB97M-V_charge_on_them_e": -0.18, "B3LYP-D4_bonds_to_the_centre_Å": {"O": [1.641, 1.649], "OH": [1.788, 1.813]}, "ωB97M-V_chemical_potential_less_that_with_no_outer_waters_kJ_per_mol": 5.6}, {"hydrogen_bonds_given_to_the_outer_waters": 2, "hydrogen_bonds_taken_from_them": 7, "ωB97M-V_charge_on_them_e": -0.22, "B3LYP-D4_bonds_to_the_centre_Å": {"O": [1.627, 1.655], "OH": [1.791, 1.824]}, "ωB97M-V_chemical_potential_less_that_with_no_outer_waters_kJ_per_mol": 5.6}]}, {"species": "H₂O₂", "spin": "singlet", "the_ligands'_movable_protons_are_on": {"O": 2}, "most_positive_proton": {"on": "O", "ωB97M-V_charge_e": 0.427, "B3LYP-D4_bond_length_Å": 0.975}, "ωB97M-V_most_negative_donor's_charge_e": -0.43, "ωB97M-V_levels_eV": {"highest filled": -11.226, "lowest empty": 1.436}, "ωB97M-V_dipole_D": 2.77, "ωB97M-V_SMD_solvation_energy_kJ_per_mol": -37.8, "CCSD_T1_diagnostic": 0.012, "B3LYP-D4_zero_point_energy_kJ_per_mol": 68.7, "symmetry_number": 2, "searched": {"relaxations by the learned potential": 88, "constitutions ranked by DFT": 1, "forms that DFT began to relax": 1}, "its_clusters_with_outer_waters": [{"hydrogen_bonds_given_to_the_outer_waters": 2, "hydrogen_bonds_taken_from_them": 3, "ωB97M-V_charge_on_them_e": 0.06, "ωB97M-V_chemical_potential_less_that_with_no_outer_waters_kJ_per_mol": 17.4}, {"hydrogen_bonds_given_to_the_outer_waters": 2, "hydrogen_bonds_taken_from_them": 3, "ωB97M-V_charge_on_them_e": 0.05, "ωB97M-V_chemical_potential_less_that_with_no_outer_waters_kJ_per_mol": 14.0}, {"hydrogen_bonds_given_to_the_outer_waters": 2, "hydrogen_bonds_taken_from_them": 3, "ωB97M-V_charge_on_them_e": 0.04, "ωB97M-V_chemical_potential_less_that_with_no_outer_waters_kJ_per_mol": 11.1}]}, {"species": "[VO(O₂)(OH)₂]⁻", "spin": "singlet", "coordination_number": 5, "shape": "irregular, and nearest to square pyramidal", "bonds_to_the_centre": [{"donor": "O of O₂", "B3LYP-D4_lengths_Å": [1.858, 1.858], "ωB97M-V_bond_orders": [0.7, 0.69]}, {"donor": "O", "B3LYP-D4_lengths_Å": [1.599], "ωB97M-V_bond_orders": [1.87]}, {"donor": "OH", "B3LYP-D4_lengths_Å": [1.825, 1.825], "ωB97M-V_bond_orders": [0.8, 0.8]}], "ωB97M-V_charges_e": {"V": 1.45, "O₂": -0.96, "O": -0.61, "OH, on average": -0.44}, "most_positive_proton": {"on": "O", "ωB97M-V_charge_e": 0.404, "B3LYP-D4_bond_length_Å": 0.971}, "ωB97M-V_levels_eV": {"highest filled": -9.224, "lowest empty": 0.317}, "ωB97M-V_dipole_D": 4.76, "ωB97M-V_SMD_solvation_energy_kJ_per_mol": -276.7, "CCSD_T1_diagnostic": 0.0307, "B3LYP-D4_zero_point_energy_kJ_per_mol": 91.5, "symmetry_number": 1, "searched": {"relaxations by the learned potential": 792, "constitutions ranked by DFT": 87, "forms that DFT began to relax": 15}, "B3LYP-D4_harmonic_wavenumbers_cm⁻¹": "99 179 220 254 282 310 335 354 495 598 615 655 696 716 932 1010 3773 3777", "B3LYP-D4_atoms_Å": "V 0.000 0.000 0.000; O -0.699 1.263 -1.169; O -0.429 1.801 0.155; O 1.571 -0.182 -0.241; O -0.281 -0.333 1.772; O -0.809 -1.393 -0.859; H -1.057 0.080 2.185; H -1.723 -1.259 -1.157", "its_clusters_with_outer_waters": [{"hydrogen_bonds_given_to_the_outer_waters": 2, "hydrogen_bonds_taken_from_them": 5, "ωB97M-V_charge_on_them_e": -0.14, "B3LYP-D4_bonds_to_the_centre_Å": {"O of O₂": [1.853, 1.899], "O": [1.605], "OH": [1.77, 1.844]}, "ωB97M-V_chemical_potential_less_that_with_no_outer_waters_kJ_per_mol": 11.6}], "the_first_cluster's_B3LYP-D4_atoms_Å": "V 0.000 0.000 0.000; O 0.429 1.196 -1.348; O -0.250 1.864 -0.262; O 1.384 -0.386 0.715; O -1.233 0.052 1.370; O -0.557 -1.402 -0.925; H -1.946 0.733 1.406; H -1.509 -1.416 -1.269; O -2.722 5.471 -1.156; H -2.396 5.851 -0.327; H -2.729 4.496 -0.995; O -2.131 -2.363 2.274; H -2.034 -2.273 3.248; H -1.771 -1.512 1.925; O -3.129 2.019 1.839; H -2.524 2.482 2.479; H -3.911 1.753 2.345; O -4.345 -2.238 0.695; H -4.768 -3.108 0.640; H -3.610 -2.348 1.351; O 2.218 1.199 2.957; H 2.091 0.579 2.210; H 1.868 2.043 2.596; O -1.240 3.058 3.490; H -0.520 3.313 2.870; H -0.947 2.176 3.814; O -2.765 2.738 -0.770; H -3.084 2.558 0.145; H -1.827 2.426 -0.720; O -0.312 0.432 3.919; H -0.625 0.248 2.999; H 0.642 0.636 3.789; O 0.905 3.360 1.712; H 0.594 2.879 0.906; H 1.307 4.182 1.394; O -3.074 -1.535 -1.675; H -3.558 -1.780 -0.849; H -3.419 -0.646 -1.933; O -3.938 0.951 -2.463; H -3.554 1.623 -1.842; H -4.898 1.061 -2.390; O -1.481 -1.834 4.969; H -2.201 -1.537 5.546; H -1.006 -1.008 4.707"}], "notes_on_the_results": {"doubts": ["[VO₂(OH)₂]⁻: CCSD's T1 diagnostic is large, at 0.032, so CCSD(T) is less sure than usual.", "[VO(O₂)(OH)₂]⁻: CCSD's T1 diagnostic is large, at 0.031, so CCSD(T) is less sure than usual."]}, "run_times": ["a search by a learned potential (OrbMol-v2, with a cheap continuum), with single points by B3LYP-D4 in C-PCM water in PySCF, 4 runs (3 to 14 atoms): 18 to 84 s each on 8 vCPUs (AMD EPYC, Intel Xeon).", "relaxation of the likeliest forms by B3LYP-D4 in C-PCM water, in PySCF, 7 runs (3 to 10 atoms): 17 to 117 s each on 4 vCPUs (AMD EPYC, Intel Xeon).", "a search by a learned potential (OrbMol-v2, with a cheap continuum), with single points and forces by B3LYP-D4 in C-PCM water in PySCF, 3 runs (14 to 17 atoms): 149 to 359 s each on 8 vCPUs (AMD EPYC, Intel Xeon).", "a search by a learned potential (OrbMol-v2, with a cheap continuum and a closed-shell stand-in for the centre), with single points by B3LYP-D4 in C-PCM water in PySCF, 2 runs (13 to 14 atoms): 62 to 101 s each on 8 vCPUs (AMD EPYC).", "a search by a learned potential (OrbMol-v2, with a cheap continuum and a closed-shell stand-in for the centre), with single points and forces by B3LYP-D4 in C-PCM water in PySCF, 3 runs (14 to 17 atoms): 148 to 306 s each on 8 vCPUs (AMD EPYC, Intel Xeon).", "vibrations by B3LYP-D4 in C-PCM water, in PySCF, 4 runs (3 to 8 atoms): 5 to 134 s each on 4 vCPUs (AMD EPYC).", "def2-TZVPD single points in PySCF, in four functionals in SMD water, and in ωB97M-V also in C-PCM and a vacuum, 9 runs (3 to 8 atoms): 11 to 173 s each on 4 vCPUs (AMD EPYC, Intel Xeon).", "a search for forms with more bound waters by a learned potential (OrbMol-v2, with a cheap continuum), with single points by B3LYP-D4 in C-PCM water in PySCF, 2 runs (13 to 14 atoms): 42 to 44 s each on 8 vCPUs (AMD EPYC, Intel Xeon).", "a search of outer waters by a learned potential (OrbMol-v2, with a cheap continuum), 7 runs (40 to 44 atoms): 366 to 768 s each on 32 vCPUs (AMD EPYC, Intel Xeon).", "relaxation with outer waters by B3LYP-D4 in C-PCM water, in PySCF, 11 runs (40 to 44 atoms): 251 to 1,073 s each on 16 vCPUs (AMD EPYC, Intel Xeon).", "a search of outer waters by a learned potential (OrbMol-v2, with a cheap continuum), with a closed-shell stand-in for the centre, 4 runs (43 to 44 atoms): 455 to 863 s each on 32 vCPUs (AMD EPYC, Intel Xeon).", "vibrations with outer waters by B3LYP-D4 in C-PCM water, in PySCF, 7 runs (40 to 44 atoms): 796 to 2,607 s each on 32 vCPUs (AMD EPYC).", "def2-TZVPD single points in PySCF, in three functionals in SMD water, 4 runs (43 to 44 atoms): 637 to 984 s each on 16 vCPUs (AMD EPYC).", "def2-TZVPD single points in PySCF, in three functionals in SMD water, 3 runs (40 atoms): 822 to 1,223 s each on 8 vCPUs (AMD EPYC).", "relaxation of the likeliest forms by B3LYP-D4 in C-PCM water, in PySCF, 3 runs (11 atoms): 42 to 171 s each on 8 vCPUs (AMD EPYC, Intel Xeon)."]}